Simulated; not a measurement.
{"formula": "ZrTiAuN", "space_group": "Cmcm", "property": "electric field gradients and quadrupole couplings", "method": {"name": "r²SCAN", "program": "dft", "known_error": "These runs use's own PAW data, which differ from the ground state's."}, "notes": ["The gradients are for atoms at rest. Vzz is the tensor's principal value of largest size. A coupling is the size of eQVzz/h, for the isotope's tabulated quadrupole moment Q (Stone, IAEA, INDC(NDS)-0833, 2021).", "Spin–orbit coupling is left out, which can move the gradients at and beside Au. In our tests it moved some heavy elements' by next to nothing, and Bi's in Bi₂Se₃ by over half."], "caution": "Some of these results are doubtful; see the notes after them.", "structure": {"cell": {"a": 3.153, "b": 17.198, "c": 4.313}, "sites": [["Zr", "4c", 0, 0.1119, 0.25], ["Ti", "4c", 0, 0.2832, 0.25], ["Au", "4c", 0, 0.4505, 0.25], ["N", "4c", 0, 0.7041, 0.25]], "relaxed_in": "r²SCAN", "starting_structure": "a calculated one from the Open Quantum Materials Database"}, "values": {"sites": {"Zr": {"Vzz_1e21_V_per_m2": -5.05, "asymmetry": 0.68, "isotope": "91Zr", "quadrupole_coupling_size_MHz": 21.5, "highest_NQR_line_MHz": 6.0}, "Ti": {"Vzz_1e21_V_per_m2": 0.73, "asymmetry": 0.46, "isotope": "49Ti", "quadrupole_coupling_size_MHz": 4.33, "highest_NQR_line_MHz": 0.908}, "Au": {"Vzz_1e21_V_per_m2": 29.2, "asymmetry": 0.26, "Vzz_axis": "along a", "isotope": "197Au", "quadrupole_coupling_size_MHz": 386, "highest_NQR_line_MHz": 195}, "N": {"Vzz_1e21_V_per_m2": -0.62, "asymmetry": 0.91, "isotope": "14N", "quadrupole_coupling_size_MHz": 0.306, "highest_NQR_line_MHz": 0.299}}}, "ground_state": {"method": "r²SCAN", "program": "dft", "energy_above_hull_meV_per_atom": 0, "magnetic_order": "none"}, "notes_on_the_results": {"notes": ["By Löwdin's projections in the DFT code, Au's d orbitals hold 9.56 electrons, and dxy + dx²−y² − (dxz + dyz)/2 − dz² is −0.06, with z along the axis of Vzz. These counts move charge from anions to cations, so they compare only between sites with like neighbours, and to about 0.03 electron. A positive imbalance makes Vzz more positive, but uneven p orbitals, which aren't counted, often outweigh it.", "The gradient at Au is less sure than the known error says. Those of linear gold(I) were 11 to 38% too small, and those of square-planar gold(III) up to 1.9 mm/s off, most of all where the measured one is near zero.", "At Zr, Ti and N, a coarser mesh of k-points may change the gradient by up to a quarter, or by 0.04 × 10²¹ V/m² where it is small.", "Where the asymmetry is near 1, Vzz's sign and axis say little."]}, "run_times": {"this_property": ["r²SCAN single point with electric field gradients (8 atoms, 3,600 k-points): 1.9 min on 4 vCPUs (Intel Xeon).", "r²SCAN single point with electric field gradients on a coarser k-mesh as a check (8 atoms, 1,600 k-points): 68 s on 4 vCPUs (Intel Xeon).", "r²SCAN single point (8 atoms, 972 k-points): 30 s on 4 vCPUs (AMD EPYC).", "Together these used 14 vCPU-minutes."]}}